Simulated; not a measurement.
{"formula": "AgAsO3", "space_group": "R-3", "property": "Seebeck coefficient against doping and temperature", "of": {"carriers": "electrons"}, "method": {"name": "Boltzmann equation at a constant relaxation time, on r²SCAN's bands with spin–orbit coupling", "program": "The DFT code and BoltzTraP2 26.3.1", "known_error": "In our tests on 18 doped crystals with gaps under 1 eV in r²SCAN, it missed 76 measured coefficients by 24 μV/K in the median, and nine in ten by under 100."}, "notes": ["BoltzTraP2 interpolated the bands from 295 k-points that symmetry leaves distinct, and misses further points near the edges by about 1 meV.", "Each mass is that of one parabolic band with as many electrons and the same conductivity or Seebeck coefficient. Those are of the electrons alone, and count the undoped crystal's own among them.", "The values without an axis are for grains of all orientations side by side.", "While one sign of carrier conducts, the coefficient depends on how the relaxation time changes with energy, and not on its length. The second set of values has scattering in proportion to the density of states, which in doped crystals missed measurements by more, nearly always falling short, and sometimes had the wrong sign.", "The highest power factor is sought among the dopings of 10¹⁷ to 10²¹ per cm³ that give the coefficient the carriers' own sign, and leave the Fermi level within 0.5 eV of the gap.", "Doping only moves the Fermi level in the static crystal's bands, which is crude at 10²¹ per cm³. Phonon drag and polarons are left out, and whether the crystal can be so doped or so heated isn't calculated.", "The remaining notes are on the crystal's structure and ground state.", "r²SCAN puts Cu's and Ag's filled d levels too high, so such a compound's gap is typically 0.8 to 1.5 eV too narrow, and can close."], "caution": "Some of these results are doubtful; see the notes after them.", "structure": {"cell": {"a": 4.899, "c": 17.199}, "sites": [["Ag", "6c", 0, 0, 0.1451], ["As", "6c", 0, 0, 0.3355], ["O", "18f", 0.0034, 0.3855, 0.9397]], "relaxed_in": "r²SCAN", "starting_structure": "a calculated one from the Materials Project"}, "values": {"net_doping_per_cm3": [1e+18, 1e+19, 1e+20, 1e+21], "seebeck_coefficient_microvolt_per_K": {"300 K": [-332, -151, -41, null], "600 K": [-422, -230, -80, null], "900 K": [-444, -282, -114, null]}, "seebeck_coefficient_with_scattering_by_density_of_states_microvolt_per_K": {"300 K": [-282, -112, -23, null], "600 K": [-372, -184, -48, null], "900 K": [-412, -231, -73, null]}, "seebeck_coefficient_by_axis_microvolt_per_K": {"a": {"300 K": [-331, -150, -41, null], "600 K": [-422, -230, -79, null], "900 K": [-450, -281, -113, null]}, "c": {"300 K": [-333, -151, -42, null], "600 K": [-424, -232, -82, null], "900 K": [-434, -284, -116, null]}}, "conductivity_over_relaxation_time_1e18_per_ohm_m_s": {"300 K": [0.097, 0.95, 8.6, null], "600 K": [0.093, 0.92, 8.5, null], "900 K": [0.1, 0.89, 8.3, null]}, "conductivity_over_relaxation_time_by_axis_1e18_per_ohm_m_s": {"a": {"300 K": [0.096, 0.95, 8.4, null], "600 K": [0.092, 0.91, 8.3, null], "900 K": [0.1, 0.88, 8.1, null]}, "c": {"300 K": [0.098, 0.97, 8.9, null], "600 K": [0.095, 0.94, 8.8, null], "900 K": [0.11, 0.92, 8.7, null]}}, "undoped_seebeck_coefficient_microvolt_per_K": {"600 K": -580, "900 K": -398}, "undoped_seebeck_coefficient_with_scattering_by_density_of_states_microvolt_per_K": {"600 K": -773, "900 K": -501}, "undoped_seebeck_coefficient_by_axis_microvolt_per_K": {"a": {"600 K": -649, "900 K": -443}, "c": {"600 K": -460, "900 K": -321}}, "undoped_conductivity_over_relaxation_time_1e18_per_ohm_m_s": {"600 K": 0.00096, "900 K": 0.04}, "undoped_conductivity_over_relaxation_time_by_axis_1e18_per_ohm_m_s": {"a": {"600 K": 0.00092, "900 K": 0.038}, "c": {"600 K": 0.0011, "900 K": 0.044}}, "undoped_carriers_of_each_sign_per_cm3": {"600 K": 9100000000000000.0, "900 K": 4e+17}, "fermi_level_above_the_conduction_band_bottom_eV": {"300 K": [-0.03, 0.05, 0.26, null], "600 K": [-0.12, 0.01, 0.25, null], "900 K": [-0.22, -0.05, 0.23, null]}, "conductivity_mass_in_electron_masses": {"300 K": [0.29, 0.3, 0.33, null], "600 K": [0.3, 0.31, 0.33, null], "900 K": [0.31, 0.32, 0.34, null]}, "seebeck_mass_in_electron_masses": {"300 K": [0.28, 0.28, 0.3, null], "600 K": [0.29, 0.29, 0.3, null], "900 K": [0.29, 0.29, 0.3, null]}, "highest_power_factor_over_relaxation_time_1e10_W_per_m_K2_s": {"300 K": 2.2, "600 K": 6.0, "900 K": 11}, "doping_at_that_power_factor_per_cm3": {"300 K": 1e+19, "600 K": 4e+19, "900 K": 7e+19}, "seebeck_coefficient_at_that_power_factor_microvolt_per_K": {"300 K": -135, "600 K": -133, "900 K": -135}, "gap_of_these_bands_eV": 0.99}, "ground_state": {"method": "r²SCAN", "program": "dft", "energy_above_hull_meV_per_atom": 0, "magnetic_order": "none"}, "notes_on_the_results": {"notes": ["The undoped crystal's own electrons and holes change the coefficient by 10 μV/K or more up to 10¹⁸ per cm³ at 900 K, and the second set's often at heavier doping and lower temperature too. Those values hang on the gap, and on giving electrons and holes the same relaxation time. r²SCAN usually makes a gap too narrow. HSE06 gives these bands a gap of 2.17 eV.", "The bands have a gap of 0.99 eV, against a gap of 1.02 eV without spin–orbit coupling.", "Within 0.3 eV of their bottom, the conduction bands have minima at Γ (one valley).", "The undoped values hang on the gap, and the coefficient above all on the assumption that electrons and holes have the same relaxation time. At 600 K they hold only for a perfect crystal, since a real one's defects can outnumber so few carriers. At 600 K the coefficient can be tens of μV/K off, since the sums count no state over 18 kT from the Fermi level. At 300 K the gap is too wide for the sums to give them.", "A null Seebeck coefficient at one doping is where the Fermi level would lie over 0.5 eV beyond the gap, which wasn't calculated.", "The remaining notes are on the crystal's structure and ground state.", "Learned potentials relaxed some other structures of this formula and put them higher, and DFT didn't calculate them, so one may still be lower."]}, "run_times": {"this_property": ["r²SCAN+SOC single point with band energies, 3 runs (10 atoms, 81 k-points): from 5 s (bands at 28 k-points) to 15 s (bands at 239 k-points) on 16 vCPUs (AMD EPYC), summing to 26 s.", "BoltzTraP2, band interpolation and Boltzmann transport (10 atoms, 7 bands, 295 irreducible k-points): 6 s on 4 vCPUs (Intel Xeon).", "BoltzTraP2, band interpolation and search for valleys (10 atoms, 7 bands, 295 irreducible k-points): 3 s on 4 vCPUs (Intel Xeon).", "Together these used 7.5 vCPU-minutes."]}}